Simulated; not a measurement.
{"formula": "Na2HgO2", "space_group": "I4/mmm", "property": "lattice thermal conductivity", "of": {"temperature_K": 300}, "method": {"name": "the phonons' Boltzmann equation with three-phonon, four-phonon and isotope scattering, and wave-like tunnelling between branches, on forces from r²SCAN", "program": "The DFT code, phono3py 4.13 and FourPhonon 1.3, with our own scripts for the force constants", "known_error": "In our test of r²SCAN near 300 K on 44 crystals that are bonded in three dimensions, it lay typically 13% above single crystals' measured values and 50% above polycrystals', and one in ten was off by a factor of 2."}, "notes": ["The conductivity is a mean over directions, for the perfect lattice as it is at 0 K, whether or not that survives to this temperature.", "The force constants were fitted to the forces in 102 randomly displaced supercells, with Born charges found by perturbation theory with r²SCAN.", "The strongest bonds set the cubic forces' share, which says little of a loosely held atom.", "The carriers' medians are weighted by the heat that each mode carries, and that of the free path needn't be the product of the other two. These medians follow whichever modes still carry the heat, so more scattering can raise them.", "Branches are counted from the lowest at each wavevector.", "The phonons' mesh has 2,890 wavevectors, and a listed mode's share of the heat is that of all its equivalent wavevectors together. The modes nearest Γ also stand for the longer waves that the mesh misses, so their shares, and those of the lowest frequencies, depend on the mesh.", "Tunnelling between branches is in the conductivity, and is left out of the shares of the heat and of the medians.", "Wavevectors q are in the reciprocal axes of the conventional cell.", "The values leave out spin–orbit coupling.", "The remaining notes are on the crystal's structure and ground state.", "The gap in r²SCAN is typically 20 to 30% too narrow, by our tests."], "caution": "The crystal's structure or ground state is in some doubt; see the notes after the results.", "values": {"conductivity_W_per_m_K": 6.2, "conductivity_by_axis_W_per_m_K": {"a": 5.2, "b": 5.2, "c": 8.2}, "isotopically_pure_conductivity_W_per_m_K": 6.2, "conductivity_in_100_nm_grains_W_per_m_K": 4.4, "conductivity_by_axis_within_one_100_nm_grain_W_per_m_K": {"a": 3.8, "b": 3.8, "c": 5.5}, "frequency_below_which_heat_is_carried_in_100_nm_grains_cm-1": {"50%": 69, "90%": 220}, "percent_of_heat_by_the_lowest_three_branches_in_100_nm_grains": 61, "lattice_thermal_diffusivity_mm2_per_s": 2.6, "isochoric_heat_capacity_MJ_per_m3_K": 2.36, "heat_carriers": {"median_free_path_nm": 25, "median_speed_km_per_s": 2.1, "median_lifetime_ps": 12, "percent_of_heat_capacity_that_carries_half_the_heat": 2.1}, "frequency_below_which_heat_is_carried_cm-1": {"50%": 56, "90%": 185}, "percent_of_heat_by_frequency_cm-1": {"0 to 25": 18, "25 to 50": 26, "50 to 75": 21, "75 to 100": 11, "100 to 125": 3, "125 to 150": 6, "150 to 175": 5, "175 to 200": 2, "200 to 225": 2, "225 to 250": 2, "over 250": 5}, "percent_of_heat_by_branch": {"1": 24, "2": 21, "3": 26, "4": 8, "5": 5, "6": 3, "7 to 15": 12}, "modes_that_carry_the_most_heat": [{"branch": 3, "at": "q = (1/17, 0, 1/5)", "equivalent_wavevectors": 8, "frequency_cm-1": 30, "speed_km_per_s": 4.8, "lifetime_ps": 40, "percent_of_heat": 3.8}, {"branch": 1, "at": "q = (1/17, 0, 0)", "equivalent_wavevectors": 4, "frequency_cm-1": 8, "speed_km_per_s": 1.5, "lifetime_ps": 500, "percent_of_heat": 3.0}, {"branch": 1, "at": "q = (1/17, 1/17, 1/5)", "equivalent_wavevectors": 8, "frequency_cm-1": 20, "speed_km_per_s": 2.1, "lifetime_ps": 150, "percent_of_heat": 2.4}, {"branch": 2, "at": "q = (1/17, 1/17, 0)", "equivalent_wavevectors": 4, "frequency_cm-1": 18, "speed_km_per_s": 2.1, "lifetime_ps": 160, "percent_of_heat": 1.5}, {"branch": 1, "at": "q = (1/17, 1/17, 2/5)", "equivalent_wavevectors": 8, "frequency_cm-1": 25, "speed_km_per_s": 2.1, "lifetime_ps": 100, "percent_of_heat": 1.4}, {"branch": 1, "at": "q = (0, 0, 1/5)", "equivalent_wavevectors": 2, "frequency_cm-1": 8, "speed_km_per_s": 1.6, "lifetime_ps": 560, "percent_of_heat": 1.4}, {"branch": 2, "at": "q = (0, 0, 1/5)", "equivalent_wavevectors": 2, "frequency_cm-1": 8, "speed_km_per_s": 1.6, "lifetime_ps": 560, "percent_of_heat": 1.4}, {"branch": 3, "at": "q = (1/17, 0, 0)", "equivalent_wavevectors": 4, "frequency_cm-1": 21, "speed_km_per_s": 3.4, "lifetime_ps": 44, "percent_of_heat": 1.3}], "heat_capacity_weighted_anharmonic_linewidth_percent_of_frequency": 3.0, "cubic_forces_at_classical_thermal_displacements_percent_of_harmonic": 20, "four_phonon_percent_of_heat_carrying_phonons_scattering": 14, "tunnelling_percent_of_conductivity": 3}, "structure": {"cell": {"a": 3.388, "c": 13.296}, "sites": [["Na", "4e", 0, 0, 0.3229], ["Hg", "2a", 0, 0, 0], ["O", "4e", 0, 0, 0.1487]], "relaxed_in": "r²SCAN", "starting_structure": "a measured one from the Crystallography Open Database"}, "ground_state": {"method": "r²SCAN", "program": "dft", "energy_above_hull_meV_per_atom": 0, "magnetic_order": "none"}, "notes_on_the_results": {"notes": ["The conductivity would be 20% higher without four-phonon scattering, and 3% lower in the relaxation-time approximation.", "Our own correction for the longest sound waves, which phono3py's mesh samples poorly, gives 7% of the conductivity.", "The grains' walls are taken to scatter every phonon. The conductivity in grains includes 0.21 W/(m K) of tunnelling, which was calculated again with the walls' scattering added to the modes' widths. The values by axis within one grain include tunnelling.", "Tunnelling isn't calculated again for the mean values without four-phonon scattering and with one isotope of each element, but is held at 0.21 W/(m K).", "By the fitted force constants, the lowest optical mode at Γ is 113 cm⁻¹, moving the atoms mostly perpendicular to c, with 55% of its kinetic energy on O and 45% on Na; and the lowest mode of the waves that double the cell, at the zone-boundary point q = (0, 0, 1), is 46 cm⁻¹, moving the atoms mostly perpendicular to c, with 90% of its kinetic energy on Hg. A mode can be low because its atoms are heavy, so these shares needn't show which atom is held most loosely.", "A separate calculation of its harmonic spectrum, by frozen waves, found no imaginary mode at its own wavevectors.", "The remaining notes are on the crystal's structure and ground state.", "Learned potentials relaxed some other structures of this formula and put them higher, and DFT didn't calculate them, so one may still be lower."]}, "run_times": {"this_property": ["Drawing of randomly displaced supercells: 1 s on 4 vCPUs (Intel Xeon).", "r²SCAN single point, 106 runs: from 6 s (20 atoms, 2×2×2 k-mesh) to 21 s (25 atoms, 16 k-points) on 4 vCPUs, summing to 21 min.", "r²SCAN DFPT permittivity and Born charges with their ground state (5 atoms, 243 k-points, further k-points of its own for the field's response): 14 s on 4 vCPUs (AMD EPYC).", "phono3py and FourPhonon, phonon Boltzmann transport with three-phonon scattering and randomly sampled four-phonon processes, after a fit of force constants to given forces (5 atoms, 2,890 three-phonon q-points): 2.9 min on 16 vCPUs (AMD EPYC).", "Together these used 2.2 vCPU-hours."]}}